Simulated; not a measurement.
{"formula": "La2MgRh4As3", "space_group": "P-4m2", "property": "plasma frequency and Fermi velocity", "method": {"name": "r²SCAN", "program": "The DFT code and BoltzTraP2 26.3.1", "known_error": "In our tests on 28 metals, its plasma frequencies missed the measured ones by 13% in the median and were mostly too high, most of all in the magnets Fe and FeSn, at 1.7 and 2.6 times the measured."}, "notes": ["BoltzTraP2 interpolated the bands from 126 irreducible k-points. The sums over the Fermi surface are at 300 K, without spin–orbit coupling. The plasma frequency is Drude's, unscreened. All electrons are taken to have one mean free path λ, which isn't calculated. Correlations that make electrons heavier are left out."], "values": {"plasma_frequency_eV": 2.9, "rms_fermi_velocity_1e5_m_per_s": 3.76, "resistivity_times_mean_free_path_1e-16_ohm_m2": 23.6, "lowest_plasma_frequency_eV": 2.42, "highest_plasma_frequency_eV": 3.12, "resistivity_times_mean_free_path_along_best_axis_1e-16_ohm_m2": 20.9, "resistivity_times_mean_free_path_along_worst_axis_1e-16_ohm_m2": 32.0}, "structure": {"cell": {"a": 4.149, "c": 10.834}, "sites": [["La", "2g", 0, 0.5, 0.2526], ["Mg", "1a", 0, 0, 0], ["Rh", "1c", 0.5, 0.5, 0.5], ["Rh", "1d", 0, 0, 0.5], ["Rh", "2g", 0, 0.5, 0.8541], ["As", "1b", 0.5, 0.5, 0], ["As", "2g", 0, 0.5, 0.63]], "relaxed_in": "r²SCAN", "starting_structure": "a calculated one from the Alexandria database"}, "ground_state": {"method": "r²SCAN", "program": "dft", "energy_above_hull_meV_per_atom": 41, "magnetic_order": "none"}, "notes_on_the_results": {"notes": ["The plasma frequency is 3.12 eV in the ab plane and 2.42 along c, with a root mean square of 2.90. On their own k-mesh, these sums have 0.43 states per eV and atom at the Fermi level.", "The resistivity times λ is 20.9 × 10⁻¹⁶ Ω m² in the ab plane and 32.0 along c, with a harmonic mean of 23.6."]}, "run_times": {"this_property": ["r²SCAN single point with band energies (10 atoms, 256 k-points, bands at 50 k-points): 31 s on 4 vCPUs (AMD EPYC).", "r²SCAN single point with band energies, 2 runs (10 atoms, 256 k-points): 14 s (bands at 126 k-points) and 31 s (bands at 320 k-points) on 16 vCPUs (AMD EPYC).", "BoltzTraP2, band interpolation and Boltzmann transport, 2 runs (10 atoms, 8 bands): 4 s (50 irreducible k-points) and 4 s (126 irreducible k-points) on 4 vCPUs (AMD EPYC).", "Together these used 15 vCPU-minutes."]}}